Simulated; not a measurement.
{"formula": "YbTe", "space_group": "Fm-3m", "property": "the elastic constants, and the bulk, shear and Young's moduli", "method": {"name": "small strains, starting from the crystal as relaxed in rev-vdW-DF2", "program": "VASP 6.6.1", "run_in": "rev-vdW-DF2", "as_run": ["VASP strained the relaxed crystal, in rev-vdW-DF2."], "in_general": "The cell is strained slightly along each independent direction, its atoms are relaxed, and the elastic constants are read from the stresses, in the ground state's own method and magnetic order. The moduli are Hill's means for a dense polycrystal at 0 K. They say how a perfect crystal gives at first, and nothing of when it yields or breaks. Our DFT code, VASP or ABINIT gives the forces and stresses, and our own scripts fit the constants to them. Outside our DFT code they also relax the atoms, and they correct VASP's stress for its cutoff."}, "notes": ["VASP strained the relaxed crystal, in rev-vdW-DF2."], "values": {"bulk_modulus_in_GPa": 40, "shear_modulus_in_GPa": 30, "Young's_modulus_in_GPa": 72}, "structure": {"cell": {"a": 6.231}, "sites": [["Yb", "4a", 0, 0, 0], ["Te", "4b", 0.5, 0.5, 0.5]], "relaxed_in": "rev-vdW-DF2", "starting_structure": "a measured one from the Crystallography Open Database"}, "notes_on_the_results": {"notes": ["Elastic constants in GPa (atoms relaxed under strains of about 2%): C₁₁ = 113, C₁₂ = 3.6, C₄₄ = 19.5.", "A polycrystal, by Hill's mean: bulk modulus 40.0 GPa, shear modulus 29.9 GPa, Young's modulus 71.9 GPa, Poisson's ratio 0.20."]}, "run_times": {"this_calculation": ["The learned potential PET-OMat, finite-difference Hessian to precondition DFT's relaxation, 2 runs (2 atoms): 1 s each on 4 vCPUs (AMD EPYC).", "VASP, rev-vdW-DF2 relaxation in a fixed cell for the elastic constants, 2 runs (2 atoms, 19×19×19 k-mesh, 1 step): 2.1 to 2.7 min each on 16 vCPUs.", "Together these used 77 vCPU-minutes."]}}